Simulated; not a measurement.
{"what": "Modifying a surface, as before an etch: H replaced by F, on diamond(100)-(2×1), with one H on each dimer atom", "coverage": "8 exchanges in the cell, which is 7.9 per nm², or 1/2 for each (1×1) cell of the unreconstructed face", "series": "The coverage changes, through 1, 4, 8, 12 and 16 in the cell.", "method": "Plane-wave PAW DFT in our DFT code, with a smooth cutoff centred on 570 eV, a Γ-centred 3×3 mesh, a dipole correction, and Gaussian smearing of 0.02 eV, extrapolated to zero. Slabs and gases were relaxed in r²SCAN+rVV10. RPBE, rev-vdW-DF2 and HSE06 are single points on the r²SCAN+rVV10 structures and lattice, and of those only rev-vdW-DF2 has dispersion. The cell keeps the untreated lattice, so a modified layer can be strained. Energies have no zero-point, thermal or spin–orbit terms, and none is a barrier. Each slab's energy had a search for lower electronic states, spin-polarised ones included (a lighter one in HSE06). Each gas is the lowest of a few shapes, in each functional's own lowest spin, which needn't be the measured ground state.", "starting_surface": "C₁₂₈H₃₂, over 101.2 Å². The slab was cut from the bulk crystal, with 8 atomic layers and a back of H-ended dimers. The lowest 3 layers and their H are held.", "search": "Basin hopping with short anneals, on the learned potentials PET-MAD-XS and PET-MAD-S (1.6), which have no spin, tried 13,147 structures, with the added atoms on the surface, in its bonds and beneath it. The lowest structures from other starting surfaces, at a lower coverage (repeated at other sites) and with other added elements were also tried here, first on a learned potential. The surface's own atoms could move, but none was added or lost beyond the exchange, which fixes only the net composition. A structure didn't count if a molecule had come off (but for a hydride that hydrogen bonds hold), if two like added atoms had bonded, if one lay among the held atoms, or if it stood over 6 Å above the starting top. DFT calculated 16 of them and relaxed 8, with PET-MAD-S choosing the optimiser's steps. The lowest in this cell needn't be the real surface's form, nor one that it can reach.", "known_errors": "This kind's check against measurements passed for structures, and missed for energies and levels. In r²SCAN+rVV10, 25 bond lengths of adatoms on metals, Si and Ge were off by a mean 1.3% (0.03 Å), and the commonest site was right in all 30 layers, though for I on Ni(100) the lowest structure was a rebuilt one, and not the measured overlayer. It overbound H, O, Cl and I on metals by a mean 12% of the bond to the free atom (0.41 eV in 14 cases, against a mark of 8%), and by 28% in the four with a halogen. On those 14, rev-vdW-DF2 erred by 12% and RPBE by 5%. They take the lowest calculated coverage, which can be below the measured one. In r²SCAN+rVV10, eight changes of a work function, ionisation energy or electron affinity were off by a mean 38% (0.51 eV, against a mark of 25%), and 11 of 12 measured signs were right. The largest error was 87% (2.6 eV), for O on diamond, where the search found a rebuilt layer that the real surface needn't have. No binding energy was checked on a semiconductor. Against nine measured enthalpies of reactions among main-group gases, the bare electronic energies were off by a mean 2% (0.16 eV) in r²SCAN+rVV10, 8% in RPBE, 5% in rev-vdW-DF2 and 2% in HSE06. Against four of tungsten's fluorides, which also lack spin–orbit coupling, r²SCAN+rVV10 overbound by a mean 7% (0.9 eV). Removal energies haven't been checked against measurements, and aren't etch rates. They can jump by several eV between coverages, with how well the hole heals. Of about 1,600 whose remaining atoms another calculation also reached, a fifth were over 10% lower with the rest in its lowest known form. RPBE's removal energies can be far below the others'. In one test each on Si, TiN and HfO₂, relaxing the slabs in RPBE at its own volume raised them by 1, 5 and 19% (up to 0.65 eV), which closed under a fifth of that difference. A second search, twice as hard and from another seed, ended over 0.05 eV a cell above or below the first in 3 of 78 plain overlayers, and in 33 of 76 rebuilt layers. Those 33 differed by a median 3% of the mean reaction energy (0.04 eV), and four by over 10%. On the same structures and one k-point, VASP differed from our DFT code by a mean 0.7% in both 173 reaction energies (0.01 eV) and 100 removal energies (0.03 eV).", "lowest_structure_in_r²SCAN+rVV10": "The added atoms lie on the surface, and break none of its back bonds.", "reaction_energies_eV (negative is downhill)": [{"reaction": "H(surface) + HF(g) → F(surface) + H₂(g)", "mean_from_the_starting_surface": {"r²SCAN+rVV10": 0.72, "RPBE": 0.92, "rev-vdW-DF2": 0.71, "HSE06": 0.92}, "methods_on_its_sign": "they agree", "mean_from_4_to_8_in_the_cell": {"r²SCAN+rVV10": 0.78, "RPBE": 0.99, "rev-vdW-DF2": 0.77, "HSE06": 0.99}}, {"reaction": "H(surface) + 1/2 F₂(g) → F(surface) + 1/2 H₂(g)", "mean_from_the_starting_surface": {"r²SCAN+rVV10": -2.09, "RPBE": -1.78, "rev-vdW-DF2": -2.0, "HSE06": -1.98}, "methods_on_its_sign": "they agree"}], "taking_off_an_atom": {"about": "The energy to take one atom of the surface into the gas, alone or with ligands from within 5 Å. PET-MAD-S ranked up to 12 unlike atoms that have enough within that reach, mostly with only their own and the nearest others, and DFT relaxed what the easiest of those left behind. That had no further search, so each value is an upper bound on its reaction's energy in this cell. A lone atom was taken from a modified site. Bonds and moves are net changes, since a like atom can drop into the hole. Only these products were tried.", "from_this_surface": [{"leaves_as": "CF(g)", "its_unpaired_electrons_in_r²SCAN+rVV10": 1, "energy_eV": {"r²SCAN+rVV10": 9.18, "RPBE": 8.25, "rev-vdW-DF2": 9.14, "HSE06": 9.43}, "methods_on_the_sign": "they agree", "bonds_cut": {"C–C": 3}, "its_ligands": "It had 1 of its 1 ligand already.", "atoms_tried": 4, "largest_move_of_the_rest_Å": 0.36}, {"leaves_as": "CF₂(g)", "its_unpaired_electrons_in_r²SCAN+rVV10": 0, "energy_eV": {"r²SCAN+rVV10": 8.44, "RPBE": 7.33, "rev-vdW-DF2": 8.39, "HSE06": 8.53}, "methods_on_the_sign": "they agree", "bonds_cut": {"C–C": 3, "C–H": 1, "C–F": 2}, "net_bonds_gained_by_the_rest": {"C–H": 1}, "its_ligands": "It had none of its 2 ligands, and took 2 from other atoms.", "atoms_tried": 4, "largest_move_of_the_rest_Å": 2.46}, {"leaves_as": "CF₄(g)", "its_unpaired_electrons_in_r²SCAN+rVV10": 0, "energy_eV": {"r²SCAN+rVV10": 8.36, "RPBE": 7.16, "rev-vdW-DF2": 8.44, "HSE06": 8.26}, "methods_on_the_sign": "they agree", "bonds_cut": {"C–C": 3, "C–H": 1, "C–F": 4}, "net_bonds_gained_by_the_rest": {"C–H": 1}, "its_ligands": "It had none of its 4 ligands, and took 4 from other atoms.", "atoms_tried": 4, "largest_move_of_the_rest_Å": 2.37}], "from_the_starting_surface": [{"leaves_as": "CH(g)", "its_unpaired_electrons_in_r²SCAN+rVV10": 1, "energy_eV": {"r²SCAN+rVV10": 10.74, "RPBE": 10.02, "rev-vdW-DF2": 10.79, "HSE06": 11.13}, "methods_on_the_sign": "they agree", "bonds_cut": {"C–C": 3}, "its_ligands": "It had 1 of its 1 ligand already.", "atoms_tried": 3, "largest_move_of_the_rest_Å": 0.38}]}, "the_modified_layer": {"about": "All in r²SCAN+rVV10, as means over each group. For the surface's own atoms, two numbers are the values before and after the modification. Bonds are judged by distance. A back bond joins two of the starting surface's atoms, other than H and terminal groups, and counts as broken once it's 25% longer or another atom has gone into it. ICOHP (more negative for a stronger covalent bond, and not a bond energy) and the bond order ICOBI come from our DFT code's own, still provisional projection, and compare only between bonds of the same elements. Bader's charges are left out where their basins are in doubt. Löwdin's depend on the projection, and show only trends.", "added_atoms": [{"atoms": "8 F, bonded to 1 C", "height_over_those_Å": 1.27, "Bader_charge_e": -0.68, "Löwdin_charge_e": -0.28, "F–C": {"length_Å": 1.383, "ICOHP_eV": -11.76, "ICOBI": 0.87}}], "lowest_and_highest_added_atom_over_the_starting_top_Å": [0.22, 0.25], "mean_distance_to_the_nearest_like_added_atom_Å": {"F": 3.43}, "the_surface's_atoms": [{"atoms": "8 C, bonded to 1 F of the added atoms", "rise_Å": -0.02, "Bader_charge_e": [0.01, 0.57], "change_of_Löwdin_charge_e": 0.47, "back_bonds_an_atom": {"before": 3.0, "kept": 3.0}, "kept_back_bonds": {"to": "C", "length_Å": [1.566, 1.56], "ICOHP_eV": [-10.07, -10.32], "ICOBI": [0.961, 0.941]}}], "broken_back_bonds_in_the_cell": 0}, "levels_eV": {"about": "The edges are the highest filled and lowest empty levels on the mesh, from the vacuum over the top face. The whole slab's are often states of its untreated back, so the upper half's take only levels with a third or more of their weight above about the starting slab's middle, and can jump by 1 eV or more as a level crosses that share. They are a thin slab's, which may be surface states, and aren't the bulk's ionisation energy or electron affinity.", "edges": {"r²SCAN+rVV10": {"before": {"whole_slab": [-4.39, -0.44], "upper_half": [-4.39, -0.44]}, "after": {"whole_slab": [-6.69, -2.78], "upper_half": [-6.69, -1.23]}}, "HSE06": {"before": {"whole_slab": [-4.87, -0.55], "upper_half": [-4.87, -0.55]}, "after": {"whole_slab": [-7.28, -3.02], "upper_half": [-7.28, "none near the gap"]}}}, "rise_of_the_vacuum_level_over_the_held_atoms'_potential": {"r²SCAN+rVV10": 2.34, "RPBE": 2.25, "rev-vdW-DF2": 2.27, "HSE06": 2.47}}, "other_structures": {"others_that_r²SCAN+rVV10_relaxed_to_within_0.01_to_0.2_eV_a_cell": 1}, "structure": {"about": "Relaxed in r²SCAN+rVV10, in Cartesian Å, and without its 80 deepest atoms.", "cell": [[10.062, 0.0, 0.0], [0.0, 10.062, 0.0], [0.0, 0.0, 28.0]], "added": ["F 7.55 3.87 10.38", "F 2.52 3.87 10.38", "F 7.55 8.90 10.38", "F 2.52 8.90 10.38", "F 5.03 6.20 10.35", "F 5.03 1.17 10.35", "F 10.06 6.20 10.35", "F 10.06 1.17 10.35"], "others": ["H 5.03 3.72 10.15", "H 0.00 8.75 10.15", "H 5.03 8.75 10.15", "H 0.00 3.72 10.15", "H 7.55 6.35 10.12", "H 2.52 6.35 10.12", "H 2.52 1.32 10.12", "H 7.55 1.32 10.12", "C 5.03 3.34 9.13", "C 0.00 8.37 9.13", "C 0.00 3.34 9.13", "C 5.03 8.37 9.13", "C 7.55 6.76 9.11", "C 2.52 6.76 9.11", "C 7.55 1.72 9.11", "C 2.52 1.72 9.11", "C 7.55 3.34 9.10", "C 7.55 8.37 9.10", "C 2.52 8.37 9.10", "C 2.52 3.34 9.10", "C 5.03 6.76 9.09", "C 0.00 6.76 9.09", "C 5.03 1.73 9.09", "C 0.00 1.73 9.09", "C 6.28 3.71 8.31", "C 3.78 3.71 8.31", "C 6.28 8.74 8.31", "C 8.81 3.71 8.31", "C 1.25 3.71 8.31", "C 3.78 8.74 8.31", "C 8.81 8.74 8.31", "C 1.25 8.74 8.31", "C 6.29 6.40 8.29", "C 3.77 6.40 8.29", "C 6.29 1.37 8.29", "C 8.80 6.40 8.29", "C 1.26 6.40 8.29", "C 8.80 1.37 8.29", "C 1.26 1.37 8.29", "C 3.77 1.37 8.29", "C 6.29 5.04 7.49", "C 3.77 5.04 7.49", "C 8.80 5.04 7.49", "C 1.26 5.04 7.49", "C 6.29 0.01 7.49", "C 8.80 0.01 7.49", "C 3.77 0.01 7.49", "C 1.26 0.01 7.49", "C 6.29 7.59 7.31", "C 6.29 2.56 7.31", "C 3.77 7.59 7.31", "C 3.77 2.56 7.31", "C 8.80 7.59 7.31", "C 8.80 2.56 7.31", "C 1.26 7.59 7.31", "C 1.26 2.56 7.31", "C 5.03 5.04 6.57", "C 7.55 5.04 6.57", "C 2.52 5.04 6.57", "C 5.03 0.01 6.57", "C 0.00 5.04 6.57", "C 7.55 0.01 6.57", "C 0.00 0.01 6.57", "C 2.52 0.01 6.57", "C 5.03 7.59 6.46", "C 5.03 2.56 6.46", "C 7.55 7.58 6.46", "C 7.55 2.55 6.46", "C 0.00 7.59 6.46", "C 0.00 2.56 6.46", "C 2.52 7.58 6.46", "C 2.52 2.55 6.46"]}, "run_times": ["r²SCAN+rVV10 relaxation of the starting surface in our DFT code, with other functionals' single points (160 atoms): 915 s on 16 vCPUs (Intel Xeon).", "r²SCAN+rVV10 relaxations of a gas in our DFT code, with other functionals' single points, 7 runs (2 to 5 atoms): 29 to 1,851 s each on 8 vCPUs (AMD EPYC).", "relaxations with the treatment undone, on the learned potential PET-MAD-S (1.6): 195 s on 16 vCPUs (Intel Xeon).", "r²SCAN+rVV10 relaxations of the surfaces that products leave behind, in our DFT code, with other functionals' single points, 2 runs (158 atoms): 6,052 to 10,077 s each on 16 vCPUs (Intel Xeon).", "HSE06 single points in our DFT code, from r²SCAN+rVV10's states, 2 runs (158 atoms): 101 to 140 s each on one H100.", "a look for atoms to remove, on the learned potential PET-MAD-S (1.6), 2 runs: 74 to 80 s each on 16 vCPUs (AMD EPYC 9755, Intel Xeon).", "basin hopping on the learned potentials PET-MAD-XS and PET-MAD-S (1.6), 2 runs (160 atoms): 3,749 to 4,469 s each on 16 vCPUs (AMD EPYC, Intel Xeon).", "r²SCAN+rVV10 relaxations of a coverage's candidates in our DFT code, with other functionals' single points (160 atoms): 3,316 s on 16 vCPUs (Intel Xeon).", "relaxations with a learned potential, and not DFT, 5 runs (160 atoms): 1 to 2 s each on one shared H100."]}